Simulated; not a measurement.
{"formula": "NiInTeO6", "space_group": "P4_2nm", "property": "band gap", "method": {"name": "HSE06, without phonons or spin–orbit coupling, but for the values that name the coupling", "program": "dft", "known_error": "In our tests on 44 magnetic insulators of 3d metals, HSE06 missed the measured gap, mostly an edge of absorption, by 0.7 eV on average, and was usually too wide."}, "notes": ["Whether the gap is direct is judged in the zone of the magnetic cell, which is twice as large as the crystal's primitive cell and folds its bands.", "HSE06 can hold up moments and open a false gap in a compound that is really a metal, as many with one d electron or a mixed valence are.", "That is with the moments along c, and is only an estimate, since a magnet's band edges may be other states in the two methods.", "The remaining notes are on the crystal's structure and ground state.", "r²SCAN+U can choose the wrong magnetic order, or give one to a crystal that really has none."], "caution": "The crystal's structure or ground state is in some doubt; see the notes after the results.", "values": {"band_gap_eV": 1.68, "gap_type": "indirect", "least_direct_gap_eV": 1.75, "band_gap_with_spin_orbit_eV": 1.68, "sizes_of_the_largest_moments_within_atomic_spheres_μB": {"Ni": 1.02}}, "structure": {"cell": {"a": 4.724, "c": 9.162}, "sites": [["Ni", "2a", 0, 0, 0], ["In", "2a", 0, 0, 0.3336], ["Te", "2a", 0, 0, 0.6661], ["O", "4c", 0.1776, 0.1776, 0.8349], ["O", "4c", 0.196, 0.196, 0.5166], ["O", "4c", 0.2053, 0.2053, 0.1597]], "relaxed_in": "r²SCAN+U (U = 2.4 eV on Ni)", "starting_structure": "a calculated one from the Alexandria database"}, "ground_state": {"method": "r²SCAN+U", "program": "dft", "energy_above_hull_meV_per_atom": 99, "band_gap_eV": 0.28, "band_gap_with_spin_orbit_eV": 0.28, "magnetic_order": "antiferromagnetic"}, "notes_on_the_results": {"notes": ["Spin–orbit coupling doesn't change the gap in r²SCAN+U on this structure, and so is taken not to change HSE06's.", "The coupling changes the ground state's gap, and its direct gaps on average, by so little that the bands are taken not to be inverted by it.", "The remaining notes are on the crystal's structure and ground state.", "The ground state's band edges weren't searched for again with spin–orbit coupling, so its gap with that may be too wide."]}, "run_times": {"this_property": ["HSE06 single point with band energies, 3 runs (36 atoms, 20 k-points, spin-polarised): from 4.6 min (bands at 9 k-points) to 6.2 min (bands at 10 k-points) on 16 vCPUs (AMD EPYC), summing to 17 min."]}}